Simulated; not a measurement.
{"formula": "La8GeSb5", "space_group": "I-4", "property": "Mössbauer parameters", "of": {"nucleus": "121Sb"}, "method": {"name": "r²SCAN+rVV10", "program": "dft", "known_error": "In our tests its isomer shifts missed 16 measured ones by 0.5 mm/s on average, and its quadrupole couplings missed 83 measured ones of various elements, three of them Sb's, by 10% in the median."}, "notes": ["The parameters are for atoms at rest. Velocities are for the γ ray of 37.13 keV. The coupling is eQVzz, for the ground level's tabulated quadrupole moment Q of −543 mb (Stone, IAEA, INDC(NDS)-0833, 2021). A site's number counts its element's sites in the structure's order.", "The isomer shift is against InSb, from the density at the nucleus by a straight line that is fitted to the measured shifts of 16 sites. In our tests that line put InSb itself at +0.47 mm/s, and not at zero. How well it ranks similar crystals hasn't been tested.", "Spin–orbit coupling is left out, which can move the gradients at and beside Sb. In our tests it moved some heavy elements' by next to nothing, and Bi's in Bi₂Se₃ by over half."], "values": {"sites": {"Sb1": {"isomer_shift_mm_per_s": 1.24, "quadrupole_coupling_mm_per_s": -3.02, "Vzz_1e21_V_per_m2": 6.89, "asymmetry": 0, "Vzz_axis": "along c"}, "Sb2": {"isomer_shift_mm_per_s": 1.26, "quadrupole_coupling_mm_per_s": -2.86, "Vzz_1e21_V_per_m2": 6.52, "asymmetry": 0.44, "Vzz_axis": "at right angles to c"}}, "mean_isomer_shift_mm_per_s": 1.26}, "structure": {"cell": {"a": 9.602, "c": 9.675}, "sites": [["La", "8g", 0.07, 0.1772, 0.3005], ["La", "8g", 0.0703, 0.3085, 0.9484], ["Ge", "2a", 0, 0, 0], ["Sb", "2c", 0, 0.5, 0.25], ["Sb", "8g", 0.1211, 0.2517, 0.6235]], "relaxed_in": "r²SCAN+rVV10", "starting_structure": "a calculated one from the Alexandria database"}, "ground_state": {"method": "r²SCAN+rVV10", "program": "dft", "energy_above_hull_meV_per_atom": 9, "magnetic_order": "none"}, "notes_on_the_results": {"notes": ["By Löwdin's projections, Sb1's valence shell holds 1.51 s and 3.79 p electrons, of which the p orbital along the axis of Vzz holds 1.27 electrons, and the two across it 1.26 each on average; Sb2's valence shell holds 1.51 s and 3.79 p electrons, of which the p orbital along the axis of Vzz holds 1.26 electrons, and the two across it 1.27 each on average. These counts move charge from anions to cations, so they compare only between sites with like neighbours, and to about 0.03 electron. In our tests an imbalance of under 0.2 electron followed the gradient poorly. In a few test crystals an s electron was worth about −19 mm/s of shift, and a p electron +1."]}, "run_times": {"this_property": ["r²SCAN+rVV10 single point with electric field gradients, 2 runs (14 atoms): 24 s (192 k-points) and 45 s (500 k-points) on 16 vCPUs (AMD EPYC).", "r²SCAN+rVV10 single point (14 atoms, 192 k-points): 35 s on 16 vCPUs (AMD EPYC).", "Together these used 28 vCPU-minutes."]}}